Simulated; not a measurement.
{"formula": "ThOS", "space_group": "P4/nmm", "property": "formation and cohesive energy", "units": {"formation energy": "eV per atom", "cohesive energy": "eV per atom"}, "notes": ["The measured volume is a single paper's, mostly at room temperature, and other papers' can differ from it by 1 or 2%.", "These energies are for 0 K, without zero-point motion, and without spin–orbit coupling unless their method names it.", "The starting structure is a measured one from the Crystallography Open Database, with 6 atoms in the primitive cell.", "A method without structure_from relaxed the crystal itself. Its time sums all of its runs on this crystal, with any search of magnetic orders. A method with structure_from starts from that ground state, whose runs its time leaves out, and so does one with relaxed_again_from, which then relaxes the crystal by its own method. Runs on elements and free atoms, which many crystals share, are mostly left out too. Machines differ, so like runs' times can differ severalfold. K-points are counted before symmetry."], "calculated": {"the local density approximation": [{"method": "LDA", "program": "our DFT code", "notes": ["Its PAW files were made for PBE, and in tests two programs' LDA formation energies typically differed by 0.01 eV per atom, and by 0.02 in oxides."], "values": {"formation energy": -3.296}, "volume_above_measured_percent": -3.6, "vCPU_hours": 0.046, "longest_run": "Our DFT code, LDA single point (6 atoms, 512 k-points): 10 s on 4 vCPUs (Intel Xeon)"}], "GGAs": [{"method": "BLYP", "program": "our DFT code", "values": {"formation energy": -3.125}, "volume_above_measured_percent": 6.4, "vCPU_hours": 0.062, "longest_run": "Our DFT code, BLYP single point with band energies (6 atoms, 96 k-points, bands at 70 k-points): 20 s on 4 vCPUs (Intel Xeon)"}, {"method": "PBE", "program": "VASP 6.6.1", "values": {"formation energy": -3.025}, "volume_above_measured_percent": 1.9}, {"method": "PBE", "program": "our DFT code", "values": {"formation energy": -3.029}, "volume_above_measured_percent": 1.6, "vCPU_hours": 0.063, "longest_run": "Our DFT code, PBE relaxation (6 atoms, 96 k-points, 7 steps): 21 s on 4 vCPUs (Intel Xeon)"}, {"method": "PBEsol", "program": "our DFT code", "values": {"formation energy": -3.112}, "volume_above_measured_percent": -1.8, "vCPU_hours": 0.054, "longest_run": "Our DFT code, PBEsol single point (6 atoms, 96 k-points, spin-polarised): 14 s on 4 vCPUs (Intel Xeon)"}, {"method": "PBEsol", "program": "VASP 6.6.1", "values": {"formation energy": -3.111}, "volume_above_measured_percent": -1.6}, {"method": "revPBE", "program": "our DFT code", "values": {"formation energy": -2.891}, "volume_above_measured_percent": 3.1, "vCPU_hours": 0.043, "longest_run": "Our DFT code, revPBE single point (6 atoms, 96 k-points, spin-polarised): 15 s on 4 vCPUs (Intel Xeon)"}, {"method": "RPBE", "program": "our DFT code", "values": {"formation energy": -2.873}, "volume_above_measured_percent": 3.6, "vCPU_hours": 0.041, "longest_run": "Our DFT code, RPBE relaxation (6 atoms, 96 k-points, 6 steps): 15 s on 4 vCPUs (Intel Xeon)"}], "GGAs with dispersion forces": [{"method": "BEEF-vdW", "program": "VASP 6.6.1", "values": {"formation energy": -3.079}, "volume_above_measured_percent": 2.8}, {"method": "optB86b-vdW", "program": "VASP 6.6.1", "values": {"formation energy": -3.224}, "volume_above_measured_percent": 0.4}, {"method": "optB88-vdW", "program": "VASP 6.6.1", "values": {"formation energy": -3.298}, "volume_above_measured_percent": 1.9}, {"method": "rev-vdW-DF2", "program": "VASP 6.6.1", "values": {"formation energy": -3.217}, "volume_above_measured_percent": 0.5}, {"method": "rVV10", "program": "VASP 6.6.1", "values": {"formation energy": -3.218}, "volume_above_measured_percent": 4.2}, {"method": "vdW-DF-cx", "program": "VASP 6.6.1", "values": {"formation energy": -3.186}, "volume_above_measured_percent": -0.8}, {"method": "vdW-DF2", "program": "VASP 6.6.1", "values": {"formation energy": -3.332}, "volume_above_measured_percent": 8.9}, {"method": "vdW-DF3-opt2", "program": "VASP 6.6.1", "values": {"formation energy": -3.243}, "volume_above_measured_percent": 0.2}], "meta-GGAs": [{"method": "LAK", "program": "VASP 6.6.1", "values": {"formation energy": -3.393}, "volume_above_measured_percent": 4.6}, {"method": "MS2", "program": "VASP 6.6.1", "values": {"formation energy": -3.135}, "volume_above_measured_percent": -0.4}, {"method": "revTPSS", "program": "VASP 6.6.1", "notes": ["In our tests this functional took one or more elements, which it isn't run on, to energies that seem too low by over 0.1 eV per atom. A compound could do the same."], "values": {"formation energy": -3.118}, "volume_above_measured_percent": 0.6}, {"method": "r²SCAN", "program": "our DFT code", "values": {"formation energy": -3.358, "cohesive energy": 7.27}, "volume_above_measured_percent": 1.3, "vCPU_hours": 0.052, "longest_run": "Our DFT code, r²SCAN single point (6 atoms, 384 k-points): 15 s on 4 vCPUs (Intel Xeon)"}, {"method": "r²SCAN", "program": "VASP 6.6.1", "values": {"formation energy": -3.362, "cohesive energy": 7.25}, "volume_above_measured_percent": 1.4}, {"method": "r²SCAN+D4", "program": "our DFT code", "values": {"formation energy": -3.406}, "volume_above_measured_percent": 0.5, "vCPU_hours": 0.061, "longest_run": "Our DFT code, r²SCAN+D4 single point (6 atoms, 96 k-points, spin-polarised): 18 s on 4 vCPUs (Intel Xeon)"}, {"method": "r²SCAN+rVV10", "program": "our DFT code", "values": {"formation energy": -3.409, "cohesive energy": 7.5}, "volume_above_measured_percent": 0.4, "vCPU_hours": 0.061, "longest_run": "Our DFT code, r²SCAN+rVV10 single point (6 atoms, 96 k-points, spin-polarised): 18 s on 4 vCPUs (Intel Xeon)"}, {"method": "SCAN", "program": "VASP 6.6.1", "values": {"formation energy": -3.346}, "volume_above_measured_percent": 0.7}, {"method": "r²SCAN+rVV10, corrected for spin–orbit coupling", "program": "our DFT code", "structure_from": "r²SCAN+rVV10", "spin_orbit_shift_from": {"formation energy": "r²SCAN+rVV10+SOC in our DFT code"}, "values": {"formation energy": -3.409}, "vCPU_hours": 0.033, "longest_run": "Our DFT code, r²SCAN+rVV10+SOC single point with band energies (6 atoms, 75 k-points, bands at 11 k-points): 14 s on 4 vCPUs (Intel Xeon)"}, {"method": "r²SCAN, corrected for spin–orbit coupling", "program": "our DFT code", "structure_from": "r²SCAN", "spin_orbit_shift_from": {"formation energy": "r²SCAN+SOC in our DFT code"}, "values": {"formation energy": -3.357}, "vCPU_hours": 0.032, "longest_run": "Our DFT code, r²SCAN+SOC single point with band energies (6 atoms, 75 k-points, bands at 11 k-points): 9 s on 4 vCPUs (Intel Xeon)"}], "hybrid functionals": [{"method": "B3LYP", "program": "our DFT code", "values": {"formation energy": -3.354}, "volume_above_measured_percent": 4.1, "vCPU_hours": 0.2, "longest_run": "Our DFT code, B3LYP relaxation (6 atoms, 75 k-points, 6 steps): 24 s on 16 vCPUs (AMD EPYC)"}, {"method": "HSE06", "program": "our DFT code", "values": {"formation energy": -3.238}, "volume_above_measured_percent": 0.0, "vCPU_hours": 0.2, "longest_run": "Our DFT code, r²SCAN single point (6 atoms, 384 k-points): 15 s on 4 vCPUs (Intel Xeon)"}, {"method": "HSE06", "program": "VASP 6.6.1", "values": {"formation energy": -3.236}, "volume_above_measured_percent": 0.1}, {"method": "HSE06+D3", "program": "our DFT code", "values": {"formation energy": -3.343}, "volume_above_measured_percent": -3.0, "vCPU_hours": 0.22, "longest_run": "Our DFT code, r²SCAN+rVV10 single point (6 atoms, 96 k-points, spin-polarised): 18 s on 4 vCPUs (Intel Xeon)"}, {"method": "HSEsol", "program": "our DFT code", "values": {"formation energy": -3.318}, "volume_above_measured_percent": -2.1, "vCPU_hours": 0.77, "longest_run": "Our DFT code, HSEsol relaxation (6 atoms, 75 k-points, 5 steps): 2.3 min on 16 vCPUs (AMD EPYC)"}, {"method": "PBE0", "program": "our DFT code", "values": {"formation energy": -3.28}, "volume_above_measured_percent": 0.1, "vCPU_hours": 0.16, "longest_run": "Our DFT code, PBE0 relaxation (6 atoms, 75 k-points, 5 steps): 16 s on 16 vCPUs (AMD EPYC)"}, {"method": "r²SCAN0", "program": "our DFT code", "values": {"formation energy": -3.489}, "volume_above_measured_percent": 0.3, "vCPU_hours": 0.18, "longest_run": "Our DFT code, r²SCAN0 relaxation (6 atoms, 75 k-points, 6 steps): 19 s on 16 vCPUs (Intel Xeon)"}, {"method": "r²SCANh", "program": "our DFT code", "values": {"formation energy": -3.412}, "volume_above_measured_percent": 0.9, "vCPU_hours": 0.17, "longest_run": "Our DFT code, r²SCANh relaxation (6 atoms, 75 k-points, 5 steps): 19 s on 16 vCPUs (AMD EPYC)"}, {"method": "HSE06, corrected for spin–orbit coupling", "program": "our DFT code", "structure_from": "HSE06", "spin_orbit_shift_from": {"formation energy": "r²SCAN+SOC in our DFT code"}, "values": {"formation energy": -3.237}, "vCPU_hours": 0.2, "longest_run": "Our DFT code, HSE06+SOC single point (6 atoms, 75 k-points): 36 s on 16 vCPUs (Intel Xeon)"}]}, "without_a_value": [{"methods": ["revPBE+D3 in our DFT code"]}, {"methods": ["r²SCAN+D3 in our DFT code"]}, {"methods": ["AM05 in VASP"], "why": "It ran, and gave no value of this that we count. Its report says: Elemental O couldn't be calculated in AM05, so there is no formation energy."}, {"methods": ["r²SCAN in ABINIT"], "why": "Our set-up doesn't run it."}, {"methods": ["PBE+D3 in our DFT code"]}, {"methods": ["r²SCAN-L in VASP"], "why": "Our set-up doesn't run it."}, {"methods": ["OFR2 in VASP"], "why": "Our set-up doesn't run it."}]}